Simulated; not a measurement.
{"step": "Zn(C2H5)2* + CuCl* → Zn(C2H5)2Cl* + Cu*", "face": "Cu(111)", "about": "Part of a network of reactions for the thermal atomic layer deposition of Cu on itself. The slab was cut from the crystal at rev-vdW-DF2's lattice (a = 3.608 Å), and is 6.2 Å thick, with its lowest 50% of atoms held. In rev-vdW-DF2's tests of this slab with Cl, CO and an adatom, a finer k-mesh than the energies' moved an energy of adsorption by up to 0.02 eV (1.4%), a wider cell (where the site was the same) by 0.03 eV (2.2%), and more held layers by 0.04 eV (3.0%), where the percentages are of those energies' mean size.", "method": "Plane-wave PAW DFT in our DFT code. rev-vdW-DF2 made the structures and vibrations, from starts that learned potentials proposed, and r²SCAN+rVV10, optB88-vdW and RPBE are single points on those structures. optB88-vdW is close kin to rev-vdW-DF2, so their agreement shows little, and RPBE has no dispersion, so it binds large fragments too weakly. A star marks what is adsorbed. Each fragment is alone in its cell on a clean face, where a film that grows is crowded and rough. Energies are electronic, with no zero-point energy unless they say so. The slab is Cu64, with its lowest 32 atoms held, in a cell of 0.90 nm² by 25 Å, with a dipole correction. Its k-mesh is 2×2 shifted for structures and 4×4 shifted for energies, which are extrapolated from a Gaussian smearing of 0.2 eV. Each energy had a search for lower electronic states. rev-vdW-DF2's also tested for a magnet, and the other methods have spin only where it found one. Reactants and products are each at their lowest found, and apart, from runs that aren't among those timed here. For a metal complex that any cycle doses, a whole silane, H2, O2, O3 and N2O, that is only among the forms in which it lands from the gas.", "search": "The learned potential PET-MAD began 36 scans and 80 guesses with the bonds half made, and refined the lowest.", "known_errors": ["Against 9 binding energies of H, O and small molecules on Ru, Rh and Ir, derived from measurements, the mean absolute error was 0.33 eV (29% of the mean size) in rev-vdW-DF2, 0.49 (43%) in r²SCAN+rVV10, 0.33 (29%) in optB88-vdW and 0.29 (25%) in RPBE. In rev-vdW-DF2, all of them were too strong. RPBE's error is mostly that of NH₃ and two alkanes, which it binds too weakly or not at all. In rev-vdW-DF2, 7 differences between them of over 0.2 eV (0.61 on average) were 25% off, and 100% had the right sign. So rev-vdW-DF2 missed our pass mark (0.2 eV and 25%, with differences under 50% off and 85% right in sign). Trends between faces are barely tested. No measured case had a halogen, a precursor or a large ligand, or was on Mo or a compound.", "In all 26 whole reactions that were checked against tabulated enthalpies (of metal halides, carbonyls and RuO₄), all four methods put the way from the gaseous precursor to the film too far uphill, by a mean 1.6 to 1.9 eV a molecule (47% to 57% of the mean size). Their spread doesn't show this error, and how it's shared among the steps is unknown.", "A random 162 steps were searched again on PET-MAD alone, about three times as hard and from another seed. In rev-vdW-DF2 its top was over 0.1 eV lower (about 14% of a typical barrier) in 24, and that much higher in 11. Only 10 of the lower ones were converged saddles that lead to the products, and those were at most 0.5 eV lower.", "As a test of the program alone, VASP made r²SCAN+rVV10 single points on the same structures for 1099 steps of smaller fragments without spin. Its barriers differed from our DFT code's by a mean 0.004 eV (0.6% of their mean size), and by at most 0.03."], "outcome": "Its barrier is unknown, which doesn't show that the step is slow. The search with the potential found no path from these reactants to these products.", "notes": ["Zn(C2H5)2* has no energy, as it relaxed to Zn(C2H5)* + C2H5*.", "Zn(C2H5)2Cl* has no energy, as it relaxed to Zn(C2H5)* + C2H5* + Cl*."], "run_times": ["a search for a fragment's poses with the learned potential PET-MAD (79 atoms): 1,924 s on 16 vCPUs (Intel Xeon).", "a search for a step's saddles with the learned potential PET-MAD (81 atoms): 1,162 s on 16 vCPUs (AMD EPYC)."]}